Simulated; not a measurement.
{"formula": "Rb4Th2(P2Se6)3", "space_group": "P-1", "property": "point defect", "of": {"defect": "Cl on Se's site", "site": ["Se", "2i", 0.2734, 0.0296, 0.9793]}, "method": {"name": "r²SCAN+rVV10 supercell at one k-point, searched from several starting structures in PBEsol, corrected for its size, and set against HSE06's band edges", "program": "VASP 6.6.1, with our DFT code for the band edges and the permittivity, and pydefect 0.10.1 for the correction"}, "notes": ["Cl₂ is taken as no richer than at 1000 K and 1 bar, and all else is at 0 K.", "Only the nearest neighbours are listed, so longer bonds may be left out.", "The remaining notes are on the crystal's structure and ground state.", "A measured crystal that otherwise matches it is reported with a distortion to a lower symmetry, which the calculated one lacks.", "The gap in r²SCAN+rVV10 is typically 20 to 30% too narrow, by our tests."], "caution": "Some of these results are doubtful; see the notes after them.", "values": {"host_band_gap_eV": 2.33, "stable_charges": [1, -1], "transition_levels": [{"charges": "+1/-1", "above_valence_band_eV": 1.13, "below_conduction_band_eV": 1.2}], "formation_energy_with_fermi_level_at_valence_band_top_eV": {"+1": 0.1, "-1": 2.36}, "formation_energy_with_fermi_level_in_mid_gap_eV": 1.2, "growth_for_these_energies": {"favours_the_defect": "most", "chemical_potentials_from_elements_at_0_K_eV": {"Cl": -1.63, "Se": 0.0}, "in_equilibrium_with": ["solid PSe from the Materials Project", "solid Rb₂ThCl₆ (structure by analogy)"]}}, "structure": {"cell": {"a": 10.3, "b": 10.546, "c": 16.693, "alpha": 90.4, "beta": 107.74, "gamma": 91.85}, "sites": [["Rb", "2i", 0.0239, 0.2521, 0.0321], ["Rb", "2i", 0.2585, 0.3186, 0.3705], ["Rb", "2i", 0.296, 0.8296, 0.6522], ["Rb", "2i", 0.4541, 0.7394, 0.9597], ["Th", "2i", 0.1948, 0.7755, 0.2784], ["Th", "2i", 0.2266, 0.2813, 0.6705], ["P", "2i", 0.0444, 0.9579, 0.7739], ["P", "2i", 0.0704, 0.5764, 0.4906], ["P", "2i", 0.2154, 0.085, 0.8512], ["P", "2i", 0.2739, 0.5695, 0.1218], ["P", "2i", 0.4599, 0.4948, 0.2152], ["P", "2i", 0.4911, 0.9285, 0.4466], ["Se", "2i", 0.0053, 0.9419, 0.351], ["Se", "2i", 0.0126, 0.2454, 0.4858], ["Se", "2i", 0.0313, 0.5647, 0.3518], ["Se", "2i", 0.0996, 0.7644, 0.7789], ["Se", "2i", 0.1105, 0.2711, 0.8271], ["Se", "2i", 0.1139, 0.0019, 0.1673], ["Se", "2i", 0.1237, 0.5171, 0.1871], ["Se", "2i", 0.2448, 0.4886, 0.0001], ["Se", "2i", 0.2734, 0.0296, 0.9793], ["Se", "2i", 0.2725, 0.5155, 0.5657], ["Se", "2i", 0.2945, 0.1129, 0.5379], ["Se", "2i", 0.2959, 0.7768, 0.1279], ["Se", "2i", 0.3574, 0.4507, 0.8195], ["Se", "2i", 0.3692, 0.7668, 0.4687], ["Se", "2i", 0.3741, 0.0831, 0.7886], ["Se", "2i", 0.3789, 0.0112, 0.3269], ["Se", "2i", 0.4181, 0.2947, 0.2186], ["Se", "2i", 0.468, 0.6175, 0.3277]], "relaxed_in": "r²SCAN+rVV10", "starting_structure": "a measured one from the Crystallography Open Database"}, "ground_state": {"method": "r²SCAN+rVV10", "program": "our DFT code", "energy_above_hull_meV_per_atom": 0, "magnetic_order": "none"}, "notes_on_the_results": {"notes": ["Charges from +1 to −1 were calculated, in a supercell of 60 atoms whose images lie 10.3 Å apart. There, at one mean-value k-point, away from Γ, VASP relaxed 13 defect structures with PBEsol, and then, with r²SCAN+rVV10, the best at each charge that the defect held. A relaxation stops, often at its first step in the second functional, once it is predicted to gain under 4 meV more in the first or 8 meV in the second, and that gain is counted. One that runs out of steps may have up to 50 meV left. The size correction (after Kumagai and Oba) uses a static permittivity of 9.2 to 11.9 by axis. Of three sites it is on the one that is lowest at a charge of +1, by 0.41 and 0.49 eV in PBEsol. Its other charges were started only there, and on another site its levels may differ. Of the 36 sites that Se has, only three were calculated.", "Aligned by the mean electrostatic potential, HSE06's valence-band top lies 0.29 eV below r²SCAN+rVV10's, and its conduction-band bottom 0.26 eV above r²SCAN+rVV10's, whose gap is 1.78 eV with the supercell's settings. These values leave out spin–orbit coupling, which hardly changes the ground state's gap. Unless it is said below, a deep level stays put while those edges move, so its depth changes by that edge's shift.", "The level (+1/−1) takes more than one electron at once (negative U), and there the charge 0 lies 0.23 eV higher with its hole self-trapped (and its self-interaction taken out).", "At a charge of +1, it has 1 P at 2.07 Å, where Se had 1 P at 2.13 Å, and lies 0.3 Å off the site. At a charge of −1, it has 3 Se at 3.12 to 3.72 Å, 2 Rb at 3.23 to 3.38 Å and 1 P at 3.25 Å, where Se had 1 P at 2.13 Å, and lies 1.2 Å off the site.", "The following capture's numbers are only for information, and aren't settled, since one of its two states is never stable. At a charge of 0 the defect can capture an electron from the conduction-band bottom, which frees 1.43 eV. The atoms then move, by 5.2 amu^½ Å in mass-weighted distance, and give 0.69 eV to phonons, so the emission peaks at 0.74 eV. Of that relaxation, 0.07 eV is the correction for the cell's size, mostly for the ions' polarisation beyond it. The motion and its forces are only those within the cell. By the forces that set off that motion, the phonons' mean energy is 19 meV, and so the Huang–Rhys factor is 36. That makes the band 0.27 eV wide at half its height in the cold, and 0.45 eV at 300 K. The two states' parabolas cross 0.20 eV up, which is the classical barrier to capture without light. Any error in HSE06's gap passes into these energies. This capture is at the level (0/−1), 0.91 eV above the valence-band top and 1.43 eV below the conduction-band bottom. That isn't among the levels above, since the state at a charge of 0 misses being stable by 0.23 eV where it comes nearest. In that state the hole traps itself. 28% of its orbital is on one Cl, with 24% on one P, 11% on one Se and 7% on one Th, up to 6.1 Å away. The Cl's 3 bonds to Rb, of 3.23 to 3.95 Å, change by between −0.11 and +0.16 Å. The Cl moves 0.77 Å relative to those neighbours. Of the atoms that hold it, one Cl and one Se close from 4.93 to 4.27 Å.", "Much of the conduction-band bottom lies on Th, whose 5f levels r²SCAN+rVV10 misplaces, so the defect's levels are less sure than usual.", "With the Fermi level at the valence-band top, the formation energy is 1.46 eV at a charge of 0. By these runs that charge is never stable.", "The remaining notes are on the crystal's structure and ground state.", "The crystal's relaxation began in space group P1 with 60 atoms in the primitive cell, and ended within 0.03 Å of the higher symmetry of space group P-1."], "on_the_method": {"known_error": "Twenty donors' levels were 0.15 eV from measured ones on average, but the seven deeper than 0.1 eV were 0.4 off and the worst 1.4; formation energies were 0.5 eV off for Schottky and Frenkel pairs, nearly all in halides, and a like calculation of neutral oxygen vacancies was 0.8 eV off."}}, "run_times": {"this_property": ["Our DFT code, r²SCAN single point (60 atoms, 9 k-points): 5 s on one H100 GPU.", "Our DFT code, r²SCAN single point (60 atoms, 24 k-points): 73 s on 16 vCPUs (Intel Xeon).", "Our DFT code, r²SCAN single point with band energies, 4 runs (60 atoms): from 32 s (12 k-points, bands at 4 k-points) to 3.4 min (9 k-points, bands at 15 k-points) on 16 vCPUs (AMD EPYC), summing to 7.5 min.", "Our DFT code, HSE06 single point with band energies (60 atoms, 4 k-points, bands at 3 k-points): 37 min on 32 vCPUs (AMD EPYC).", "Our DFT code, r²SCAN DFPT Γ-point phonons, permittivity and Born charges with their ground state (60 atoms, 12 k-points, further k-points of its own for the field's response): 35 s on one H100 GPU.", "pydefect, finite-size charge corrections, 40 runs: 2 to 5 s each on 4 vCPUs, summing to 1.9 min.", "Its runs, timed or not, include those on the perfect crystal, and any on an element, but not those behind its hull of competing phases."]}}